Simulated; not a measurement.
{"formula": "TmAcWO6", "space_group": "P312", "property": "point defect", "of": {"defect": "Tm vacancy"}, "method": {"name": "r²SCAN supercell at one k-point, searched from several starting structures in PBEsol, corrected for its size, and set against HSE06's band edges", "program": "VASP 6.6.1, with our DFT code for the band edges and the permittivity, and pydefect 0.10.1 for the correction", "known_error": "This sort of defect wasn't checked systematically, but donors' levels deeper than 0.1 eV were 0.4 eV from measured ones on average, and anion vacancies' 0.6 eV; formation energies were 0.5 eV off for Schottky and Frenkel pairs, nearly all in halides, and a like calculation of neutral oxygen vacancies was 0.8 eV off."}, "notes": ["Charges from +3 to −3 were calculated, in a supercell of 54 atoms whose images lie 9.5 Å apart. There, at one mean-value k-point, away from Γ, VASP relaxed 42 defect structures with PBEsol, and then, with r²SCAN, the best at each charge that the defect held. A relaxation stops, often at its first step in the second functional, once it is predicted to gain under 4 meV more in the first or 8 meV in the second, and that gain is counted. One that runs out of steps may have up to 50 meV left. The size correction (after Kumagai and Oba) uses a static permittivity of 22 to 23 by axis.", "Each charge's spin was chosen at a k-point that splits degenerate levels, and in PBEsol unless another came close there, so a higher one may be the true one. Only the nearest neighbours are listed, so longer bonds may be left out.", "The remaining notes are on the crystal's structure and ground state.", "Tm is calculated as trivalent, with its 4f electrons held in the core, so their moment and levels are left out. Its PAW file is pslibrary's, regenerated with an added f projector that was set by agreement with VASP.", "Tm's empty 4f level may really lie below the conduction band, and narrow the gap.", "The gap in r²SCAN is usually too narrow, unless a real 4f level lies inside it.", "With spin–orbit coupling a gap in r²SCAN is usually too narrow, so it needn't be nearer the real one than the gap without.", "The ground state's values with spin–orbit coupling are our DFT code's without it, plus the changes that VASP finds in r²SCAN, since our DFT code can't add it with our PAW files that hold 4f electrons in the core."], "caution": "Some of these results are doubtful; see the notes after them.", "structure": {"cell": {"a": 5.498, "c": 5.224}, "sites": [["Tm", "1a", 0, 0, 0], ["Ac", "1d", "1/3", "2/3", 0.5], ["W", "1e", "2/3", "1/3", 0], ["O", "6l", 0.3692, 0.0546, 0.7906]], "relaxed_in": "r²SCAN", "starting_structure": "a calculated one from the Alexandria database"}, "values": {"stable_charges": null, "transition_levels": null, "formation_energy_with_fermi_level_at_valence_band_top_eV": null, "formation_energy_with_fermi_level_in_mid_gap_eV": null}, "ground_state": {"method": "r²SCAN", "program": "our DFT code", "energy_above_hull_meV_per_atom": 65, "magnetic_order_without_4f_moments": "none"}, "notes_on_the_results": {"notes": ["The band edges are HSE06's, by our DFT code, 4.7 eV apart. Aligned by the mean electrostatic potential, HSE06's valence-band top lies 0.70 eV below r²SCAN's, and its conduction-band bottom 0.42 eV above r²SCAN's, whose gap is 3.56 eV with the supercell's settings. These values leave out spin–orbit coupling, which narrows the ground state's gap by 0.13 eV. The 4f electrons of Tm are held in the core, so any band edge, level or trapping that they would bring is left out. Unless it is said below, a deep level stays put while those edges move, so its depth changes by that edge's shift.", "The defect's levels aren't settled, since at a charge of +3 the whole cell rearranged. Started from the same rearrangement, the perfect supercell gains nothing that matters in PBEsol, so the rearrangement is the defect's own, and reaches too far for this cell.", "The study goes on without counting those runs of the defect, so none of the numbers below is settled. As the Fermi level rises through the gap, the defect's charge goes from +2 to +1, then 0, then −3. (+2/+1) lies 1.30 eV above the valence-band top and 3.38 eV below the conduction-band bottom. (+1/0) lies 1.43 eV above the valence-band top and 3.24 eV below the conduction-band bottom. (0/−3) lies 1.65 eV above the valence-band top and 3.03 eV below the conduction-band bottom. It takes more than one electron at once (negative U), and there the charge −1 lies 0.62 eV higher and −2 lies 0.15 eV higher with its hole self-trapped (and its self-interaction taken out).", "At a charge of −3, its 6 nearest O (at first 2.19 Å away) move about 0.15 Å outwards. At a charge of 0, with one unpaired electron and 90% of the atoms' spin on two O, one O atom nearby moves 2.2 Å, and then has 1 O at 1.33 Å. At a charge of +1, with two unpaired electrons and 90% of the atoms' spin on two O, one O atom nearby moves 1.8 Å, and then has 1 O at 1.23 Å. At a charge of +2, with one unpaired electron and 94% of the atoms' spin on three O, one O atom nearby moves 2.0 Å, into the empty site, and then has 2 O at 1.36 Å.", "Formation energy, not settled: 2.09 eV with the Fermi level in mid-gap (1.44 eV at the valence-band top and −4.93 eV at the conduction-band bottom), under the conditions of growth that favour the defect most, with a chemical potential, counted from the element at 0 K, of −8.42 eV for Tm, in equilibrium with O₂ gas at 1000 K and 1 bar, solid Ac₂WO₆ (structure by analogy), solid Ac₂W₂O₉ (structure by analogy) and solid Tm₆WO₁₂ from the Materials Project. Under the conditions that favour it least, it costs 3.58 eV more. Where the energy is below zero, the defect would form until it had moved the Fermi level. These energies put the crystal 65 meV per atom above its competing phases of other formulas, so it is taken as level with them, which narrows the chemical potentials' range or fixes them.", "At a charge of −2 the defect can capture an electron from the conduction-band bottom, which frees 3.18 eV. Its luminescence isn't settled, since its levels aren't, so these numbers are only for information. The atoms then move, by 5.6 amu^½ Å in mass-weighted distance, and give 1.72 eV to phonons, so the emission peaks at 1.46 eV. Of that relaxation, 0.82 eV is the correction for the cell's size, mostly for the ions' polarisation beyond it. The motion and its forces are only those within the cell. By the forces that set off that motion, the phonons' mean energy is 44 meV, and so the Huang–Rhys factor is 39. That makes the band 0.65 eV wide at half its height in the cold, and 0.78 eV at 300 K. The two states' parabolas cross 0.31 eV up, which is the classical barrier to capture without light. Any error in HSE06's gap passes into these energies. This capture is at the level (−2/−3), 1.50 eV above the valence-band top and 3.18 eV below the conduction-band bottom. That isn't among the levels above, since the state at a charge of −2 misses being stable by 0.15 eV where it comes nearest. In that state the hole traps itself. 71% of its orbital is on one O, with 15% on another O nearby. The first O's bond to W, of 2.07 Å, lengthens by 0.14 Å, its bond to Tm, of 2.15 Å, lengthens by 0.11 Å, and its bond to Ac, of 2.40 Å, lengthens by 0.19 Å.", "At a charge of +3 at least one starting structure didn't settle, or rearranged the whole cell, and is left out. At a charge of −1 or above, the vacancy's holes can bond the anions around it in many ways. So further starting structures brought those anions together, or moved one towards the empty site. The most promising new structures, if any, were also relaxed in r²SCAN, and count where it finds them clearly lower. A still lower one isn't ruled out.", "These further numbers aren't settled. A state at a charge of +3 isn't counted, since the whole cell rearranged. If it is counted, then by r²SCAN's own states, at +3, +2, +1, 0, −1, −2 and −3, without the trapped one, (+3/+2) lies 0.85 eV above the valence-band top.", "The remaining notes are on the crystal's structure and ground state.", "The ground state's band edges weren't searched for again with spin–orbit coupling, so its gap with that may be too wide."]}, "run_times": {"this_property": ["Our DFT code, r²SCAN single point (9 atoms, 81 k-points): 8 s on 4 vCPUs (Intel Xeon).", "Our DFT code, HSE06 single point with band energies (9 atoms, 4×4×4 k-mesh, bands at 1 k-point): 1.9 min on 16 vCPUs (Intel Xeon).", "Our DFT code, r²SCAN single point with band energies (9 atoms, 150 k-points, bands at 4 k-points): 15 s on 4 vCPUs (Intel Xeon).", "Our DFT code, r²SCAN DFPT Γ-point phonons, permittivity and Born charges with their ground state (9 atoms, 81 k-points, 160-point k-mesh for the field's response in a reduced basis, 432-point k-mesh for the sum of the electric susceptibility): 3.6 min on 16 vCPUs (Intel Xeon).", "pydefect, finite-size charge corrections, 53 runs: 2 to 4 s each on 4 vCPUs, summing to 2.4 min.", "Its runs, timed or not, include those on the perfect crystal, and any on an element, but not those behind its hull of competing phases."]}}